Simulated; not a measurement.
{"formula": "CdUTiO6", "space_group": "P-31c", "property": "band gap", "method": {"name": "HSE06, without phonons or spin–orbit coupling, but for the values that name the coupling", "program": "dft", "known_error": "In our three tests on gaps that end in an empty f level, HSE06 without spin–orbit coupling lay 0 to 1.1 eV above the measured optical gap."}, "notes": ["The change that spin–orbit coupling makes to the gap is from HSE06 made self-consistent with it."], "structure": {"cell": {"a": 5.412, "c": 9.313}, "sites": [["Cd", "2b", 0, 0, 0], ["U", "2c", "1/3", "2/3", 0.25], ["Ti", "2d", "2/3", "1/3", 0.25], ["O", "12i", 0.0155, 0.3691, 0.6385]], "relaxed_in": "r²SCAN", "starting_structure": "a calculated one from the Alexandria database"}, "values": {"band_gap_eV": 3.8, "gap_type": "indirect", "valence_top_at": "M", "conduction_bottom_at": "Γ", "least_direct_gap_eV": 3.84, "least_direct_gap_at": "M", "band_gap_with_spin_orbit_eV": 3.54, "least_direct_gap_with_spin_orbit_eV": 3.62}, "ground_state": {"method": "r²SCAN", "program": "dft", "energy_above_hull_meV_per_atom": 43, "band_gap_eV": 2.23, "band_gap_with_spin_orbit_eV": 2.02, "magnetic_order": "none"}, "run_times": {"this_property": ["HSE06 single point with band energies, 2 runs (18 atoms): 41 s (18 k-points, bands at 1 k-point) and 68 s (48 k-points, bands at 2 k-points) on 16 vCPUs (Intel Xeon).", "HSE06+SOC single point with band energies (18 atoms, 18 k-points, bands at 1 k-point): 95 s on 16 vCPUs (AMD EPYC).", "Together these used 54 vCPU-minutes."]}}